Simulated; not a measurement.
{"defect": "interstitial Cl", "place": "2.0 Å from the electrode's outer plane at interface 1", "stack": "amorphous Al₂O₃ between Ru(0001) electrodes", "series": ["Interstitial Cl, in a stack of amorphous Al₂O₃ between Ru(0001) electrodes, by its depth", "Interstitials at interface 1, in a stack of amorphous Al₂O₃ between Ru(0001) electrodes, by the element", "Interstitial Cl at the interface, for amorphous Al₂O₃ between electrodes, by the electrode"], "model": "The clean cell has 215 atoms and an area of 95 Å², with sides of 9.8 and 9.8 Å. It repeats the electrode and the oxide with no vacuum, so it's a shorted capacitor with two interfaces, whose outer planes of metal are 18.9 Å apart. The electrode is 5 atomic planes of hcp Ru(0001). It has r²SCAN's lattice. The oxide has its exact formula, with no further oxygen for the electrode. So thin a glass lies partly in layers along the electrodes. The learned potential PET-MAD melted the oxide and cooled it over 19 ps to its bulk's density, with springs that kept the electrode whole and the layers from mixing. r²SCAN took the lowest of 3 such stacks, tried 14 local disturbances on it (none of the last round lowered it by over 0.06 eV), and relaxed its atoms and period. It is one model, and a real interface has many structures. A barrier comes from a straight line through the oxide's inner potentials, extended towards the metal, though in a glass they can bend. ", "method": "Plane-wave PAW DFT, with waves that fade out about a cutoff of 510 eV and end at 561, a shifted 2×2×1 k-mesh and 0.2 eV of Gaussian smearing, extrapolated to none. The meta-GGA r²SCAN relaxed all the atoms. The screened hybrid HSE06, the meta-GGA LAK and the GGA PBEsol are single points on its structures. Each functional's last run had a search for lower electronic states, and a free spin unless a note says otherwise. A hybrid gives the oxide the widest gap of these, and is the least suited to the metal. The learned potential PET-MAD tried it in 14 voids of this region, and relaxed 26 more starts around the best. r²SCAN relaxed 4 of the resulting forms. Before r²SCAN's lowest form was chosen, another learned potential relaxed 64 distortions of the best so far, which gave no new form to try. The lattice is the clean stack's. Every formation energy includes r²SCAN's step to a 4×4×1 mesh, which is +0.06 eV. The oxide's band edges are its bulk's in the same functional, lined up by the potential at its inner atoms. A glass's lie in the tails of its bands. The cell is neutral, so any charge on the defect comes from the electrodes, whose Fermi level sets it. Every value is for this cell's 10.5 × 10¹³ defects per cm², with no correction to a lone defect. Inside the oxide that density favours smaller charges, lowers a positive defect's levels and raises a negative one's. No value has vibrations or temperature.", "known_errors": "Against 10 measured barriers for electrons, in stacks with stoichiometric interfaces, HSE06 was 1.34 eV off on average (42% of their size), mostly too low. That failed our check, as it did no better between like cases than predicting no change. Against 8 measured barriers for electrons, in stacks with oxidised interfaces, HSE06 was 0.80 eV off on average (25% of their size), mostly too low. That failed our check, as it did no better between like cases than predicting no change. A defect's shift of the barrier had the measured sign in 9 of 9 cases in HSE06, as a median over sites, though 7 of those medians were under 0.1 eV. No formation energy or size of a shift was checked. Where this model's barriers differ from a real gate's, a defect inside the oxide can take another charge there, and its energy differs by about its charge times that. In r²SCAN, doubling the cell's area (at one k-point) lowered the formation energies of charged defects inside the oxide by 0.07 to 0.21 eV in HfO₂ (four cases, averaging 3.5% of their mean size) and by 0.4 to 0.5 eV in SiO₂ (three, 23%). It moved two in amorphous Al₂O₃ by −0.1 and +0.7 eV, the second of which had rebuilt the small cell's glass, and two at an interface by up to 0.06 eV. A harder search, from other random starts, agreed within 0.02 eV in 22 of 23 sampled cases, and lowered one O vacancy in a glass by 1.4 eV (23%). Both used only PET-MAD. Further starts from another learned potential lowered 5 of 50 cases by over 0.1 eV, by a median of 0.4 eV (19%) and up to 4.8, and the method says whether this case had those. No search annealed, so a lower form can still be missed, above all in a glass.", "notes": ["With a free spin HSE06 makes a false magnet of this electrode (0.30 μB on its average atom), so its values here have no spin."], "conventions": "A formation energy exchanges atoms with Cl₂ molecules. Edges and peaks count from the Fermi level, and the near atoms' places from the defect, with z rising through the oxide from interface 1 to 2. The barrier runs from the Fermi level to the oxide's conduction edge. The bands' shift fades towards a far electrode because the two are shorted. The barrier's shift follows that of the bands back to the nearer interface, and a positive one raises the electrode's effective work function. A peak is one in the density of Kohn–Sham states on the oxide's atoms near the defect, between −5 and +2.8 eV, and isn't a charge transition level. An orbital of both spins that lay wholly on those atoms would count as two states.", "formation_energy_eV": {"HSE06": -2.54, "LAK": -2.46, "r²SCAN": -2.59, "PBEsol": -2.52}, "shift_of_that_barrier_eV": {"HSE06": 0.0, "LAK": 0.01, "r²SCAN": -0.01, "PBEsol": -0.03}, "agreement_of_the_functionals": {"formation_energy": "the same sign in all, with a spread of 0.13 eV, or 5% of its mean size", "shift_of_the_barrier": "within 0.02 eV of zero in some, with a spread of 0.04 eV"}, "relaxed_structure": {"r²SCAN": {"bonds_angstrom": {"Cl216": {"Ru66": 2.46, "Ru69": 2.49, "Ru70": 2.6}}, "largest_move_of_a_host_atom_angstrom": {"within 5 Å": 0.08, "beyond": 0.07}, "near_atoms_angstrom": {"Cl216": [0.0, 0.0, 0.0], "Ru66": [1.33, -0.54], "Ru69": [-0.48, 1.42, -1.98], "Ru70": [-1.27, -1.18, -1.94], "O166": [-2.35, -1.31, 1.77], "O139": [0.21, -3.03, 1.56], "O143": [0.36, 2.81], "Ru65": [2.14, 2.08, -1.98], "O103": [-2.39, 2.82, 0.09], "Al79": [-1.51, -2.86, 1.83], "Al153": [-3.6, -0.87, 0.43], "Ru67": [0.63, -3.12, -1.98], "Ru73": [-3.16, 0.77], "O132": [3.54, 1.65, -0.45], "O97": [-2.38, 1.17, 2.9], "O78": [3.29, 0.39, 2.39], "Al188": [2.02, 1.39, 3.29]}}}, "other_minima_without_the_electronic_search": {"r²SCAN": [{"eV_higher": 0.53, "bonded_to": "two Ru"}]}, "electrons": {"HSE06": {"peaks_that_it_adds_in_that_gap": "none found", "bader_electrons_gained_by_the_electrode": -0.44, "bader_charges": {"Cl216": -0.51, "Ru66": 0.1, "Ru69": 0.12, "Ru70": 0.05}, "their_changes_from_the_clean_stack": {"Ru66": 0.13, "Ru69": 0.12, "Ru70": 0.13}, "shift_of_the_oxide's_bands_eV_by_distance_from_that_interface": {"4 Å": 0.01, "7 Å": 0.01, "10 Å": 0.0, "12 Å": 0.01, "15 Å": 0.0}}, "LAK": {"those_edges_as_the_layer_of_defects_shifts_them_eV": {"conduction": 2.07}, "peaks_that_it_adds_in_that_gap": "none found", "bader_electrons_gained_by_the_electrode": -0.5, "bader_charges": {"Cl216": -0.58, "Ru66": 0.12, "Ru69": 0.14, "Ru70": 0.06}, "their_changes_from_the_clean_stack": {"Ru66": 0.16, "Ru69": 0.14, "Ru70": 0.14}, "spin_on_the_near_atoms_muB": 0.02, "shift_of_the_oxide's_bands_eV_by_distance_from_that_interface": {"4 Å": 0.01, "7 Å": 0.01, "10 Å": 0.0, "12 Å": 0.01, "15 Å": 0.0}}, "r²SCAN": {"those_edges_as_the_layer_of_defects_shifts_them_eV": {"valence": -2.32}, "peaks_that_it_adds_in_that_gap": "none found", "bader_electrons_gained_by_the_electrode": -0.46, "bader_charges": {"Cl216": -0.52, "Ru66": 0.11, "Ru69": 0.13, "Ru70": 0.06}, "their_changes_from_the_clean_stack": {"Ru66": 0.14, "Ru69": 0.13, "Ru70": 0.14}, "spin_on_the_near_atoms_muB": 0.0, "shift_of_the_oxide's_bands_eV_by_distance_from_that_interface": {"4 Å": 0.0, "7 Å": -0.01, "10 Å": -0.01, "12 Å": 0.0, "15 Å": 0.0}}, "PBEsol": {"those_edges_as_the_layer_of_defects_shifts_them_eV": {"valence": -2.01, "conduction": 1.61}, "peaks_that_it_adds_in_that_gap": "none found", "bader_electrons_gained_by_the_electrode": -0.42, "bader_charges": {"Cl216": -0.46, "Ru66": 0.1, "Ru69": 0.12, "Ru70": 0.05}, "their_changes_from_the_clean_stack": {"Ru66": 0.13, "Ru69": 0.12, "Ru70": 0.12}, "spin_on_the_near_atoms_muB": 0.0, "shift_of_the_oxide's_bands_eV_by_distance_from_that_interface": {"4 Å": -0.02, "7 Å": -0.02, "10 Å": -0.02, "12 Å": -0.01, "15 Å": -0.01}}}, "run_times": ["survey of an interstitial's places with the learned potential PET-MAD (216 atoms): 259 s on 16 vCPUs (AMD EPYC).", "search of the defect's forms with the learned potential PET-MAD (216 atoms): 526 s on 16 vCPUs (AMD EPYC).", "relaxation with r²SCAN, 5 runs (215 to 216 atoms): 51 to 214 s each on 16 vCPUs (AMD EPYC, AMD EPYC 9755, Intel Xeon 6975P-C).", "single point with r²SCAN, 4 runs (215 to 216 atoms): 232 to 827 s each on 16 vCPUs (AMD EPYC, Intel Xeon).", "relaxations with a learned potential, and not DFT (216 atoms): 9 s on one shared H100.", "single point with HSE06 (215 atoms): 897 s on one H200.", "single point with HSE06 (215 atoms): 46 s on one H100.", "single point with HSE06 (216 atoms): 1,245 s on 32 vCPUs (AMD EPYC).", "single point with LAK, 2 runs (215 to 216 atoms): 1,330 to 1,353 s each on 16 vCPUs (AMD EPYC).", "single point with PBEsol, 2 runs (215 to 216 atoms): 260 to 391 s each on 16 vCPUs (AMD EPYC)."]}